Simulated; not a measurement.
{"formula": "CrRh4AuGa2", "space_group": "P4/mmm", "property": "Mössbauer parameters", "of": {"nucleus": "197Au"}, "method": {"name": "r²SCAN", "program": "dft", "known_error": "Those of linear gold(I) were 11 to 38% too small, and those of square-planar gold(III) up to 1.9 mm/s off, most of all where the measured one is near zero. These runs use the DFT code's usual PAW data, as the ground state did."}, "notes": ["The hyperfine field rests on the calculated magnetic order, leaves out its orbital and dipolar parts, which can be as large, and isn't given as a value. It has hardly been tested at this nucleus, and may be several times off.", "Spin–orbit coupling is left out, which can move the gradients at and beside Au. In our tests it moved some heavy elements' by next to nothing, and Bi's in Bi₂Se₃ by over half.", "The gradients are those of the magnetic state, whose order, uneven filling of the orbitals or slight distortion can give a site a gradient or an asymmetry that the structure's symmetry forbids.", "The remaining notes are on the crystal's structure and ground state.", "r²SCAN puts the magnetic metals Cr, Fe and Co too low in energy beside many of their compounds, so one that has been made can seem unstable, most of all where that element is among its competing phases.", "r²SCAN can give a metal moments that are too large, or that the real one lacks, and can choose the wrong order."], "structure": {"cell": {"a": 4.027, "c": 6.957}, "sites": [["Cr", "1a", 0, 0, 0], ["Rh", "4i", 0, 0.5, 0.2314], ["Au", "1d", 0.5, 0.5, 0.5], ["Ga", "1b", 0, 0, 0.5], ["Ga", "1c", 0.5, 0.5, 0]], "relaxed_in": "r²SCAN", "starting_structure": "a calculated one from the Open Quantum Materials Database"}, "values": {"sites": {"Au": {"isomer_shift_mm_per_s": null, "quadrupole_splitting_mm_per_s": -0.73, "Vzz_1e21_V_per_m2": -6.91, "asymmetry": 0, "Vzz_axis": "along c", "contact_hyperfine_field_T": null}}}, "ground_state": {"method": "r²SCAN", "program": "dft", "energy_above_hull_meV_per_atom": 57, "magnetic_order": "antiferromagnetic"}, "notes_on_the_results": {"notes": ["The parameters are for atoms at rest. Velocities are for the γ ray of 77.3 keV. The splitting has the sign of eQVzz, for the ground level's tabulated quadrupole moment Q of +547 mb (Stone, IAEA, INDC(NDS)-0833, 2021).", "At Au the isomer shift comes out as +1.84 mm/s.", "At Au the calculation gives a contact hyperfine field of zero.", "By Löwdin's projections in the DFT code, Au's d orbitals hold 9.57 electrons, and dxy + dx²−y² − (dxz + dyz)/2 − dz² is +0.02, with z along the axis of Vzz. These counts move charge from anions to cations, so they compare only between sites with like neighbours, and to about 0.03 electron. A positive imbalance makes Vzz more positive, but uneven p orbitals, which aren't counted, often outweigh it.", "The isomer shift is against a source in Pt, from the density at the nucleus by a straight line that is fitted to the measured shifts of 12 sites. It misses those by nearly a fifth of their range, so the shift isn't given as a value."]}, "run_times": {"this_property": ["r²SCAN single point with electric field gradients (16 atoms, 864 k-points, spin-polarised): 2.3 min on 16 vCPUs (Intel Xeon).", "r²SCAN single point with electric field gradients on a coarser k-mesh as a check (16 atoms, 392 k-points, spin-polarised): 98 s on 4 vCPUs (Intel Xeon).", "r²SCAN single point (16 atoms, 392 k-points, spin-polarised): 38 s on 16 vCPUs (AMD EPYC).", "Together these used 54 vCPU-minutes."]}}